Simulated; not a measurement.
{"formula": "WMoCo6", "space_group": "Pmm2", "property": "magnetocrystalline anisotropy and orbital moments", "method": {"name": "r²SCAN with spin–orbit coupling, in the projected form, by second variation, summed by tetrahedra, without the spins' canting", "program": "dft", "known_error": "On 20 ferromagnetic metals in our tests, given their measured structures and orders, it had the measured easy direction for 16 and the anisotropy constant within a factor of two for 10, but another order can reverse its sign. r²SCAN has no unique form for spins that can tilt. On 60 random magnets with small cells, in the DFT code but with smearing, older PAW data and coarser k-meshes, the spin–orbit part in its multicollinear form, which we trust less, differed from the projected form's by a median of 21%, and had the other sign for 6."}, "notes": ["With so heavy an element, second variation can be a third off a self-consistent result.", "The anisotropy is for 0 K, and includes the dipolar energy. We haven't tested the orbital moments against measurements.", "The remaining notes are on the crystal's structure and ground state.", "r²SCAN puts the magnetic metals Cr, Fe and Co too low in energy beside many of their compounds, so one that has been made can seem unstable, most of all where that element is among its competing phases.", "r²SCAN can give a metal moments that are too large, or that the real one lacks, and can choose the wrong order."], "structure": {"cell": {"a": 4.131, "b": 5.12, "c": 4.397}, "sites": [["W", "1a", 0, 0, 0], ["Mo", "1d", 0.5, 0.5, 0.3191], ["Co", "1b", 0, 0.5, 0.9775], ["Co", "1c", 0.5, 0, 0.343], ["Co", "2g", 0, 0.2533, 0.4959], ["Co", "2h", 0.5, 0.247, 0.8235]], "relaxed_in": "r²SCAN", "starting_structure": "a calculated one from the Open Quantum Materials Database"}, "values": {"anisotropy_constant_MJ_per_m3": 0.37, "anisotropy_energy_meV_per_magnetic_atom": 0.036, "easy_axis": "c", "hard_axis": "a", "direction_is_clear_of_the_k_point_error": true, "orbital_moments_μB": {"spins along c": {"W": 0.014, "Mo": -0.003, "Co1": 0.076, "Co2": 0.072, "Co3": 0.05, "Co4": 0.066}, "spins along b": {"W": 0.001, "Mo": 0.002, "Co1": 0.054, "Co2": 0.081, "Co3": 0.065, "Co4": 0.062}}}, "ground_state": {"method": "r²SCAN", "program": "dft", "energy_above_hull_meV_per_atom": 113, "magnetic_order": "antiferromagnetic"}, "notes_on_the_results": {"notes": ["In the calculated order, spins are parallel out to 2.59 Å, and opposed in all of the Co1–Co3 pairs at 2.61 Å and in all of the Co2–Co4 pairs at 2.61 Å. An element's sites are numbered as they come in the structure. The real crystal's pattern can be another.", "Spin–orbit coupling is added to the collinear state by second variation. In r²SCAN the spin moments within atomic spheres are W ±0.11, Mo ±0.13, Co1 ±1.54, Co2 ±1.54, Co3 ±1.25, Co4 ±1.26 μB.", "The easiest direction is c. Spins along b cost 0.0361 meV per magnetic atom more, and along a, the hardest, 0.0948. The barrier between the first two is K = 0.373 MJ/m³, to within about 0.101 from the k-points and how they are summed.", "In meV per magnetic atom, the energy along b less that along c is made of +0.042 from spin–orbit coupling in second variation with smearing, +0.019 from removing the smearing and −0.026 from the dipolar fields between the atoms (without a sample's shape). Half the change in each element's spin–orbit energy is W +0.088, Mo +0.018, Co −0.051. That splits what two elements cause together equally between them, and would add up to the first part if second order were exact.", "Orbital moments are means over a site's atoms, projected on orthogonalised (Löwdin) atomic orbitals, in second variation, and positive where parallel to the atom's spin.", "The dipolar part is summed over the spin density of the run without spin–orbit coupling. It leaves out each atom's field on itself, taking an atom to be all the points that lie nearest to it. With touching spheres as the atoms, it would be −0.025 meV per magnetic atom, in place of −0.026.", "In its projected form, r²SCAN sees the spin density only along the direction that is being tested, so a tilt of the spins away from that direction has no exchange field. Symmetry lets the spins cant when they lie along some of these directions. The projected form leaves out the energy of that canting, which can exceed the whole anisotropy, and reverse its sign.", "The finest k-mesh has 5,832 points. The directions' energies are summed on it by tetrahedra, which have no smearing but converge more slowly with the k-mesh. The density, the spin and orbital moments and the elements' shares have a Gaussian smearing of 0.1 eV. The PAW data and the cutoff, of 561 eV, are the defaults of the DFT code."]}, "run_times": {"this_property": ["r²SCAN single point (16 atoms, 216 k-points, spin-polarised): 76 s on 8 vCPUs (Intel Xeon).", "NumPy and SciPy, dipolar sum over the spin density: 9 s on 8 vCPUs (Intel Xeon).", "r²SCAN single point with force-theorem magnetic anisotropy, continued from the converged state, 2 runs (16 atoms, 216 k-points, spin-polarised): 12 min (1,728-point k-mesh for the non-self-consistent bands) and 30 min (5,832-point k-mesh for the non-self-consistent bands) on 8 vCPUs (Intel Xeon).", "Together these used 5.8 vCPU-hours."]}}